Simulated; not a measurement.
{"formula": "CdGaAsS", "space_group": "R3m", "property": "point defect", "of": {"defect": "As on S's site"}, "method": {"name": "HSE06 supercell at one k-point, with the atoms held where r²SCAN left them after a search in PBEsol, and corrected for its size", "program": "VASP 6.6.1, with our DFT code for the band gap and the permittivities, and pydefect 0.10.1 for the correction", "known_error": "This sort of defect wasn't checked systematically, but donors' levels deeper than 0.1 eV were 0.3 eV from measured ones on average, and anion vacancies' 0.5 eV; it binds localised holes less deeply than our study in r²SCAN, by up to 2 eV in the widest gaps."}, "notes": ["Charges from +3 to −1 were calculated, in a supercell of 48 atoms whose images lie 10.8 Å apart. There, at one mean-value k-point, away from Γ, VASP relaxed 15 defect structures with PBEsol, and then, with r²SCAN, the best at each charge that the defect held. A relaxation stops, often at its first step in the second functional, once it is predicted to gain under 4 meV more in the first or 8 meV in the second, and that gain is counted. One that runs out of steps may have up to 50 meV left. The size correction (after Kumagai and Oba) uses a static permittivity of 11.3 to 11.7 by axis.", "Only the nearest neighbours are listed, so longer bonds may be left out."], "caution": "Some of these results are doubtful; see the notes after them.", "values": {"host_band_gap_eV": 1.39, "stable_charges": [0, -1], "further_charges_may_be_stable": true, "transition_levels": [{"charges": "0/-1", "above_valence_band_eV": null, "below_conduction_band_eV": null}]}, "structure": {"cell": {"a": 4.05, "c": 20.212}, "sites": [["Cd", "3a", 0, 0, 0], ["Ga", "3a", 0, 0, 0.4996], ["As", "3a", 0, 0, 0.8709], ["S", "3a", 0, 0, 0.3844]], "relaxed_in": "r²SCAN", "starting_structure": "a calculated one, made by putting other elements into a structure from the Materials Project or the Crystallography Open Database and relaxing it with the learned potential PET-OMat"}, "ground_state": {"method": "r²SCAN", "program": "our DFT code", "energy_above_hull_meV_per_atom": 12, "magnetic_order": "none"}, "notes_on_the_results": {"notes": ["VASP then ran HSE06 on three of the defect's structures and on the perfect cell, with the atoms held. Those are the states that were stable in r²SCAN or might become so, and the hybrid hasn't tested any other charge. The valence-band top is the perfect cell's highest level, moved by r²SCAN's step from its k-point to the true top, and the gap of 1.4 eV is HSE06's by our DFT code.", "As the Fermi level rises through the gap, the defect's charge goes from 0 to −1. (0/−1) isn't settled: at a charge of 0, the study in r²SCAN, with self-interaction taken out, traps its hole, and the hybrid binds it less than that study does, and by under 0.6 eV if at all, on a structure from that study. It isn't known whether the defect can turn positive.", "Counting from the valence-band top, the study from r²SCAN's energies, in the same gap, has (0/−1) at 0.38 eV. That study's energy at a charge of 0 isn't plain r²SCAN's, whose self-interaction tends to spread a carrier. The trapped hole's energy is taken from its orbital, as calculated in the same structure without that carrier.", "At a charge of −1, it has 1 Ga at 2.35 Å and 3 Cd at 2.54 Å, where S had 1 Ga at 2.33 Å and 3 Cd at 2.56 Å.", "With self-interaction taken out, the study in r²SCAN traps a hole 0.38 eV from the valence-band top, at a charge of 0. Methods can differ by half an eV or more on such a carrier, even on one structure.", "These further numbers aren't settled. A state at a charge of 0 isn't counted, since a carrier is bound less than in r²SCAN with its self-interaction taken out. If it is counted, then by HSE06's own states, at 0 and −1, (0/−1) lies 0.27 eV above the valence-band top. At a charge of 0 another structure lies 0.01 eV lower, but there a carrier has a wide orbital, which in so small a cell gains too much by exchange with itself.", "No starting structure put a second hole into the first one's distortion, so a state with two may lie lower than any here, which would deepen its level or add one.", "The remaining notes are on the crystal's structure and ground state.", "At its size, the gap in r²SCAN is typically 20 to 40% too narrow, by our tests, and can be under half the real one."]}, "run_times": {"this_property": ["Our DFT code, r²SCAN single point (4 atoms, 108 k-points): 4 s on 4 vCPUs (AMD EPYC 9R45).", "Our DFT code, HSE06 single point with band energies (4 atoms, 196 k-points, bands at 2 k-points): 58 s on 16 vCPUs (Intel Xeon).", "Our DFT code, r²SCAN single point with band energies (4 atoms, 196 k-points, bands at 4 k-points): 4 s on 4 vCPUs (AMD EPYC).", "Our DFT code, r²SCAN DFPT Γ-point phonons, permittivity and Born charges with their ground state (4 atoms, 256 k-points, further k-points of its own for the field's response): 25 s on 16 vCPUs (AMD EPYC).", "pydefect, finite-size charge corrections, 19 runs: 1 to 3 s each on 4 vCPUs, summing to 37 s.", "Its runs, timed or not, include those on the perfect crystal, and the semilocal search for the defect's structures."]}}